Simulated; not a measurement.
{"formula": "Ga2TeSe2", "space_group": "Cc", "property": "orbital make-up of the electronic states", "method": {"name": "r²SCAN+rVV10, with Löwdin's projections of the states", "program": "our DFT code", "known_error": "In our tests on 61 crystals, our DFT code and VASP agreed within 0.05 eV on a centre and 1 point on a share nine times in ten, but another choice of orbitals often changes a share by 10 to 60% of itself, and typically moves a centre by 0.1 eV, or by 0.3 for an early metal's d and 0.7 for a metal's p."}, "notes": ["Our DFT code projects the states on free atoms' orbitals, made orthogonal by Löwdin's method, and our own script averages over energy, so counts and shares are approximate.", "A shell's centre is the mean energy of the middle 80% of its filled states, over all its element's atoms, and its marks are the means around their 10% and 90% points. Its count includes its share of the bonds, so a formally empty shell has one too.", "Energies are from the valence-band top, and states are counted down to −17 eV. A shell may have gaps between its marks, so its centre is a mean and needn't be a level. Weight in a distant band can pull a mark far out, and the centre too.", "The shares of the highest filled and the lowest empty state are means over any states that are degenerate with them. Those within 0.3 eV can differ, since a flatter band nearby can outweigh that state.", "The rest of the states lies in shells that aren't named, such as most elements' outer s, or in no orbital, as between the atoms.", "These states are calculated without spin–orbit coupling, which would split Se 4p and Te 5p.", "The remaining notes are on the crystal's structure and ground state.", "The gap in r²SCAN+rVV10 is typically 20 to 30% too narrow, by our tests."], "caution": "The crystal's structure or ground state is in some doubt; see the notes after the results.", "values": {"filled_shells": {"Ga 4s": {"electrons_per_atom": 1.1, "centre_eV": -7.17, "lower_mark_eV": -13.1, "upper_mark_eV": -4.3}, "Ga 4p": {"electrons_per_atom": 1.8, "centre_eV": null, "lower_mark_eV": null, "upper_mark_eV": -1.6}, "Te 5s": {"electrons_per_atom": 1.7, "centre_eV": -10.92, "lower_mark_eV": -12.0, "upper_mark_eV": -5.8}, "Te 5p": {"electrons_per_atom": 4.2, "centre_eV": -2.5, "lower_mark_eV": -5.8, "upper_mark_eV": -0.8}, "Se 4p": {"electrons_per_atom": 4.4, "centre_eV": -2.64, "lower_mark_eV": -5.9, "upper_mark_eV": -0.7}}, "shares_within_0.3_eV_of_the_valence_band_top_percent": {"Se 4p": 78, "Te 5p": 17, "Ga 4p": 2, "the rest": 2}, "shares_within_0.3_eV_of_the_conduction_band_bottom_percent": {"Ga 4s": 36, "Se 4p": 21, "Ga 4p": 15, "Te 5p": 14, "Te 5s": 2, "the rest": 11}, "shares_of_the_highest_filled_state_percent": {"Se 4p": 76, "Te 5p": 21, "Ga 4s": 1, "the rest": 2}, "shares_of_the_lowest_empty_state_percent": {"Ga 4s": 45, "Se 4p": 22, "Te 5p": 11, "Te 5s": 6, "Ga 4p": 5, "the rest": 11}}, "structure": {"cell": {"a": 11.899, "b": 7.017, "c": 7.638, "beta": 120.88}, "sites": [["Ga", "4a", 0, 0.0547, 0], ["Ga", "4a", 0.1673, 0.3934, 0.5057], ["Te", "4a", 0.0171, 0.4164, 0.1082], ["Se", "4a", 0.2065, 0.0895, 0.6528], ["Se", "4a", 0.3642, 0.4118, 0.1246]], "relaxed_in": "r²SCAN+rVV10", "starting_structure": "a calculated one from the Open Quantum Materials Database"}, "ground_state": {"method": "r²SCAN+rVV10", "program": "our DFT code", "energy_above_hull_meV_per_atom": 26, "magnetic_order": "none"}, "notes_on_the_results": {"notes": ["Part of Ga 4p lies far down, among the s bands, which pull its lower mark down to −12.9 eV, and can pull its centre too, which comes out at −5.24 eV, so neither is given as a value.", "The remaining notes are on the crystal's structure and ground state.", "The crystal lies 26 meV per atom above another structure of this formula, one from the Materials Project in space group I4_1md."]}, "run_times": {"this_property": ["Our DFT code, r²SCAN+rVV10 single point with density of states (10 atoms, 100 k-points, 900-point k-mesh for the density of states): 83 s on 16 vCPUs (AMD EPYC)."]}}